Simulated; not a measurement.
{"formula": "MoAl5", "space_group": "R-3c", "property": "surface energy and work function", "of": {"face": "(0 1 -1 2)", "terminations": ["Al, with Al at 0.65 Å and Al at 1.39 Å beneath it as cut", "Al, with Al at 0.74 Å and Mo at 1.37 Å beneath it as cut"]}, "method": {"name": "r²SCAN on a slab", "program": "dft", "known_error": "In our r²SCAN tests, work functions were 0.2 eV too low on average and up to 0.7 (37 faces of 16 crystals), and five elements' mean surface energies within 21% of measurement; compounds' are untested."}, "notes": ["The surface stress is rough: in our test on one face of a metal, it went from 0.8 to 1.9 N/m with the mesh and the thickness.", "The cut breaks 44.4 Al–Al (2.71 to 2.92 Å) and 13.3 Mo–Al (2.71 to 2.83 Å) bonds per nm², for the two new faces together.", "The slab's two sides differ, so its energy and stress are their means, and any pair of numbers is in the order of the terminations.", "The slab is bare and stoichiometric. A learned potential (PET-OMat) chose its cut and starting positions, from which r²SCAN relaxed it, with its middle held. A reconstruction may have been missed, and no other thickness was tried.", "The remaining notes are on the crystal's structure and ground state.", "A real form can lie above another if it is made at high pressure or temperature. DFT can also misrank two forms, as r²SCAN puts rutile above anatase, and hcp Co above bcc."], "caution": "The crystal's structure or ground state is in some doubt; see the notes after the results.", "structure": {"cell": {"a": 4.904, "c": 26.196}, "sites": [["Mo", "6b", 0, 0, 0], ["Al", "12c", 0, 0, 0.169], ["Al", "18e", 0.344, 0, 0.25]], "relaxed_in": "r²SCAN", "starting_structure": "a measured one from the Crystallography Open Database", "slab": {"atoms": 36, "thickness_A": 12.1, "surface_cell": {"a": 4.9, "b": 9.18, "gamma": 90.0}}}, "values": {"mean_surface_energy_J_per_m2": 1.41, "work_function_eV": [4.24, 4.06], "mean_tensile_surface_stress_averaged_over_directions_N_per_m": 1.1, "outer_atoms_move_out_from_slab_middle_A": [{"Al": -0.13}, {"Al": -0.28}]}, "ground_state": {"method": "r²SCAN", "program": "dft", "energy_above_hull_meV_per_atom": 8, "magnetic_order": "none"}, "notes_on_the_results": {"notes": ["Another cut of this face gives 1.41 J/m².", "The remaining notes are on the crystal's structure and ground state.", "The crystal lies 8 meV per atom above another structure of this formula, a measured one (COD 1522874) in space group P6_322."]}, "run_times": {"this_property": ["The learned potential PET-OMat, first guess at the structure, which DFT may not use (12 atoms): 8 s on 4 vCPUs (AMD EPYC).", "The learned potential PET-OMat, screening and relaxations of candidate slabs, 3 runs (at most 112 atoms): from 61 s (1 face) to 3.5 min (14 faces) on 16 vCPUs (AMD EPYC), summing to 5.6 min.", "r²SCAN relaxation in a fixed cell, 5 runs (cell with vacuum): from 14 s (24 atoms, 64 k-points, 4 steps) to 64 s (72 atoms, 16 k-points, 6 steps) on 16 vCPUs (AMD EPYC), summing to 3.8 min.", "r²SCAN single point, 9 runs: from 11 s (24 atoms, 144 k-points, cell with vacuum) to 58 s (36 atoms, 72 k-points, cell with vacuum) on 16 vCPUs (AMD EPYC), summing to 5.1 min.", "Together these used 3.9 vCPU-hours.", "These runs were for 5 cuts of its faces together."]}}